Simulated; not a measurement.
{"formula": "LaCuZnP2", "space_group": "P3m1", "property": "surface energy and band edges", "of": {"face": "(1 0 -1 3)", "terminations": ["ZnP, with La at 0.98 Å beneath it as cut", "P, with Cu at 0.10 Å beneath it as cut"]}, "method": {"name": "r²SCAN on a slab, with HSE06 for the band edges that are marked so", "program": "dft", "known_error": "We haven't tested such a face's values against measurement."}, "notes": ["The cut parts a slightly buckled plane of atoms, and a face that ends in the whole plane can have very different values.", "The slab's two sides differ, so its energy and stress are their means, and any pair of numbers is in the order of the terminations.", "The slab is bare and stoichiometric. A learned potential (PET-OMat) chose its cut and starting positions, from which r²SCAN relaxed it, with its middle held. A reconstruction may have been missed."], "caution": "The crystal's structure or ground state is in some doubt; see the notes after the results.", "values": {"mean_surface_energy_J_per_m2": 0.76, "ionisation_energy_eV": null, "electron_affinity_eV": null, "mean_tensile_surface_stress_averaged_over_directions_N_per_m": 0.0, "outer_atoms_move_out_from_slab_middle_A": [{"P": -0.03, "Zn": -0.26}, {"P": -0.04}]}, "structure": {"cell": {"a": 4.055, "c": 6.789}, "sites": [["La", "1a", 0, 0, 0], ["Cu", "1b", "1/3", "2/3", 0.349], ["Zn", "1c", "2/3", "1/3", 0.6084], ["P", "1b", "1/3", "2/3", 0.7153], ["P", "1c", "2/3", "1/3", 0.2556]], "relaxed_in": "r²SCAN", "starting_structure": "a calculated one from the Alexandria database", "slab": {"atoms": 45, "thickness_A": 17.1, "surface_cell": {"a": 4.06, "b": 12.7, "gamma": 80.8}}}, "ground_state": {"method": "r²SCAN", "program": "dft", "energy_above_hull_meV_per_atom": 0, "magnetic_order": "none"}, "notes_on_the_results": {"notes": ["Once relaxed, the slab seems to have an electric field inside, which tilts its levels from one face to the other. So its levels are unreliable, and aren't given as values.", "The cut breaks 5.9 Cu–P (2.43 to 2.49 Å), 5.9 Zn–P (2.40 to 2.45 Å) and 3.9 La–P (2.91 to 3.04 Å) bonds per nm², besides 9.8 Cu–Zn (2.93 Å) and 3.9 La–Cu (3.33 Å) contacts, for the two new faces together.", "The remaining notes are on the crystal's structure and ground state.", "In r²SCAN, a gap as narrow as this crystal's is often half the real one, or less."]}, "run_times": {"this_property": ["The learned potential PET-OMat, first guess at the structure, which DFT may not use (5 atoms): 9 s on 4 vCPUs (AMD EPYC).", "The learned potential PET-OMat, screening and relaxations of candidate slabs, 5 runs (at most 128 atoms): from 26 s (1 face) to 2.9 min (12 faces) on 16 vCPUs, summing to 5.3 min.", "r²SCAN single point, 15 runs: from 11 s (15 atoms, 196 k-points, cell with vacuum) to 2.3 min (45 atoms, 70 k-points, cell with vacuum) on 16 vCPUs (AMD EPYC), summing to 14 min.", "r²SCAN single point, 11 runs: from 6 s (5 atoms, 245 k-points) to 92 s (5 atoms, 2,268 k-points) on 4 vCPUs (AMD EPYC), summing to 5.9 min.", "r²SCAN relaxation in a fixed cell, 7 runs (cell with vacuum): from 30 s (30 atoms, 12 k-points, 5 steps) to 59 s (45 atoms, 36 k-points, 2 steps) on 16 vCPUs (AMD EPYC), summing to 5.0 min.", "r²SCAN single point with band energies, 3 runs (45 atoms, cell with vacuum): from 87 s (20 k-points, bands at 20 k-points) to 2.4 min (84 k-points, bands at 21 k-points) on 16 vCPUs (AMD EPYC), summing to 5.7 min.", "r²SCAN single point with band energies, 2 runs (5 atoms, bands at 1 k-point): 6 s (196 k-points) and 7 s (240 k-points) on 4 vCPUs (AMD EPYC).", "HSE06 single point with band energies (5 atoms, 196 k-points, bands at 2 k-points): 19 s on 16 vCPUs (AMD EPYC).", "HSE06 single point, 3 runs (30 atoms, cell with vacuum): from 78 s (9 k-points) to 1.8 min (8 k-points) on 16 vCPUs (AMD EPYC), summing to 4.7 min.", "Together these used 9.8 vCPU-hours.", "These runs were for 5 cuts of its faces together."]}}